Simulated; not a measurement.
{"formula": "MgS", "space_group": "R3m", "property": "point defect", "of": {"defect": "Fe on Mg's site", "site": ["Mg", "3a", 0, 0, 0]}, "method": {"name": "r²SCAN supercell at one k-point, searched from several starting structures in PBEsol, corrected for its size, and set against HSE06's band edges", "program": "VASP 6.6.1, with our DFT code for the band edges and the permittivity, and pydefect 0.10.1 for the correction", "known_error": "Twenty-nine levels of Ti to Cu, nearly all in tetrahedral semiconductors, were 0.2 eV from measured ones on average, but both in gaps of over 3.5 eV were 0.8 too high; formation energies were 0.5 eV off for Schottky and Frenkel pairs, nearly all in halides, and a like calculation of neutral oxygen vacancies was 0.8 eV off."}, "notes": ["Aligned by the mean electrostatic potential, HSE06's valence-band top lies 0.44 eV below r²SCAN's, and its conduction-band bottom 0.04 eV below r²SCAN's, whose gap is 4.13 eV with the supercell's settings. Unless it is said below, a deep level stays put while those edges move, so its depth changes by that edge's shift.", "Where Fe has a partly filled d or f shell, its levels are less sure, since r²SCAN misplaces such a shell.", "An electron that might trap itself beside it wasn't sought. Only the nearest neighbours are listed, so longer bonds may be left out. HSE06 often makes so wide a gap too narrow, by a few tenths of an eV or, in the widest, by over 2 eV, so levels may lie further from one edge or both than is given, and one just inside the true gap may be missed. The edges' error also passes into the formation energies of charged states, and of those with a shallow or localised carrier.", "The remaining notes are on the crystal's structure and ground state.", "The gap in r²SCAN is typically 20 to 30% too narrow, by our tests."], "caution": "Some of these results are doubtful; see the notes after them.", "values": {"host_band_gap_eV": 4.53, "stable_charges": [1, 0, -1], "transition_levels": [{"charges": "+1/0", "above_valence_band_eV": 1.8, "below_conduction_band_eV": 2.73}, {"charges": "0/-1", "above_valence_band_eV": 4.05, "below_conduction_band_eV": 0.48}], "formation_energy_with_fermi_level_at_valence_band_top_eV": {"+1": -1.39, "0": 0.41, "-1": 4.46}, "formation_energy_with_fermi_level_in_mid_gap_eV": 0.41, "growth_for_these_energies": {"favours_the_defect": "most", "chemical_potentials_from_elements_at_0_K_eV": {"Fe": 0.0, "Mg": -2.2}, "in_equilibrium_with": ["solid FeS from the Materials Project"]}, "unpaired_electrons": {"+1": 5, "0": 4, "-1": 3}, "capture_of_a_carrier": {"charge_before": 1, "captures": "electron", "zero_phonon_line_eV": 2.73, "relaxation_energy_eV": 0.48, "mean_phonon_energy_meV": 41, "huang_rhys_factor": 11.8, "classical_barrier_to_nonradiative_capture_eV": 2.63, "emission_peak_if_radiative_eV": 2.25, "emission_width_at_300_K_eV": 0.41}}, "structure": {"cell": {"a": 4.019, "c": 29.198}, "sites": [["Mg", "3a", 0, 0, 0], ["Mg", "3a", 0, 0, 0.2217], ["Mg", "3a", 0, 0, 0.4442], ["S", "3a", 0, 0, 0.084], ["S", "3a", 0, 0, 0.306], ["S", "3a", 0, 0, 0.5282]], "relaxed_in": "r²SCAN", "starting_structure": "a calculated one from the Alexandria database"}, "ground_state": {"method": "r²SCAN", "program": "our DFT code", "energy_above_hull_meV_per_atom": 26, "magnetic_order": "none"}, "notes_on_the_results": {"notes": ["Charges from +4 to −2 were calculated, in a supercell of 48 atoms whose images lie 10.6 Å apart. There, at one mean-value k-point, away from Γ, VASP relaxed 36 defect structures with PBEsol, and then, with r²SCAN, the best at each charge that the defect held. A relaxation stops, often at its first step in the second functional, once it is predicted to gain under 4 meV more in the first or 8 meV in the second, and that gain is counted. One that runs out of steps may have up to 50 meV left. The size correction (after Kumagai and Oba) uses a static permittivity of 6.2 to 6.5 by axis. Of three sites it is on the one that is lowest at a charge of 0, by 0.01 and 0.03 eV in PBEsol. Its other charges were started only there, and on another site its levels may differ.", "At a charge of 0, with four unpaired electrons and 95% of the atoms' spin on one Fe, it has 4 S at 2.38 Å, where Mg had 4 S at 2.45 Å. At a charge of −1, with three unpaired electrons and 99% of the atoms' spin on one Fe, it has 4 S at 2.39 Å, where Mg had 4 S at 2.45 Å. At a charge of +1, with five unpaired electrons and 86% of the atoms' spin on one Fe, it has 4 S at 2.31 Å, where Mg had 4 S at 2.45 Å.", "At a charge of +1 the defect can capture an electron from the conduction-band bottom, which frees 2.73 eV. The atoms then move, by 1.2 amu^½ Å in mass-weighted distance, and give 0.48 eV to phonons, so the emission peaks at 2.25 eV. Of that relaxation, 0.20 eV is the correction for the cell's size, mostly for the ions' polarisation beyond it. The motion and its forces are only those within the cell. By the forces that set off that motion, the phonons' mean energy is 41 meV, and so the Huang–Rhys factor is 12. That makes the band 0.33 eV wide at half its height in the cold, and 0.41 eV at 300 K. The two states' parabolas cross 2.6 eV up, which is the classical barrier to capture without light. Any error in HSE06's gap passes into these energies. Stiff modes rule the phonons' mean energy, so the Huang–Rhys factor is a lower bound. This isn't the light of a transition within Fe's own d or f shells, which wasn't calculated. In our tests in GaN, this method's emission peaks were 0.15 to 0.9 eV too low.", "These numbers aren't settled, and are only for information. With the Fermi level at the valence-band top, the formation energy came out at −0.55 eV at a charge of +2.", "With the Fermi level at the valence-band top, the formation energy is 1.61 eV at a charge of +4. By these runs that charge is never stable, and in a larger cell the defect may not keep it.", "With the Fermi level less than 1.39 eV above the valence-band top, or less than 0.07 eV below the conduction-band bottom, its energy is below zero, so it would form until it had pushed the Fermi level back.", "The remaining notes are on the crystal's structure and ground state.", "The crystal lies 26 meV per atom above another structure of this formula, a measured one (COD 9008672) in space group Fm-3m."]}, "run_times": {"this_property": ["Our DFT code, r²SCAN single point (6 atoms, 100 k-points): 4 s on 4 vCPUs (AMD EPYC).", "Our DFT code, HSE06 single point with band energies (6 atoms, 49 k-points, bands at 1 k-point): 17 s on 16 vCPUs (AMD EPYC).", "Our DFT code, r²SCAN single point with band energies (6 atoms, 147 k-points, bands at 4 k-points): 5 s on 4 vCPUs (AMD EPYC).", "Our DFT code, r²SCAN DFPT Γ-point phonons, permittivity and Born charges with their ground state (6 atoms, 100 k-points, further k-points of its own for the field's response): 11 s on 16 vCPUs (AMD EPYC).", "pydefect, finite-size charge corrections, 38 runs: 1 to 3 s each on 4 vCPUs, summing to 81 s.", "Its runs, timed or not, include those on the perfect crystal, and any on an element, but not those behind its hull of competing phases."]}}